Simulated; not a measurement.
{"formula": "SnTeS4", "space_group": "P2/m", "property": "one free layer's structure and bands, and the energy to peel it off the crystal", "method": {"name": "r²SCAN+rVV10, with HSE06 for the gap that is marked so", "program": "dft", "known_error": "In our tests its exfoliation energies lay within the wide scatter of measurements for three crystals and 35% under the one measurement for a fourth, the gaps of 11 monolayers were on average a fifth narrower than tunnelling spectra give on a substrate (which itself narrows them), and the ionisation energies of three dichalcogenides were within 0.15 eV of the usual values on a substrate, so that with the narrow gaps their affinities came out 0.4 to 0.6 eV too large, while wide-gap BN's ionisation energy was 1.5 eV too small. Those tests were all without HSE06."}, "notes": ["Here k is in the reciprocal vectors of the layer's cell.", "The layer's other figures leave out spin–orbit coupling.", "The shortest contact between the crystal's layers is S–S.", "The layer was relaxed with about 14 Å of vacuum between its images, keeping its symmetry, and wasn't tested for distortions or unstable vibrations. Its cell is converged to about 0.3% by its stress, with any steps made between relaxations in fixed cells.", "The space group and the ground state are the bulk crystal's, as are the sizes of the errors in the later notes, though their warnings about the method hold for the layer too.", "The remaining notes are on the crystal's structure and ground state.", "Without spin–orbit coupling, a narrow gap in r²SCAN+rVV10 of a compound of Sb, Te, Hg or Tl can be too wide as well as too narrow."], "caution": "Some of these results are doubtful; see the notes after them.", "structure": {"free_layer": {"layer_group_in_its_standard_setting": "p2/m11", "cell": {"a": 3.718, "b": 6.471, "gamma": 90.0}, "columns": ["element", "x", "y", "height_Å"], "atoms": [["Sn", 0.0, 0.0, 0.0], ["Te", 0.5, 0.5, 0.0], ["S", 0.0, 0.6791, -1.523], ["S", 0.5, 0.1557, -1.483], ["S", 0.5, 0.8443, 1.483], ["S", 0.0, 0.3209, 1.523]], "relaxed_in": "r²SCAN+rVV10"}, "bulk_crystal": {"cell": {"a": 6.479, "b": 3.724, "c": 5.955, "beta": 89.96}, "sites": [["Sn", "1a", 0, 0, 0], ["Te", "1e", 0.5, 0.5, 0], ["S", "2m", 0.3214, 0, 0.2563], ["S", "2n", 0.1561, 0.5, 0.7513]], "relaxed_in": "r²SCAN+rVV10", "starting_structure": "a calculated one from the Open Quantum Materials Database"}}, "values": {"exfoliation_energy_meV_per_Å2": 16.6, "exfoliation_energy_meV_per_atom": 67, "exfoliation_energy_from_a_better_stacking_meV_per_Å2": 16.9, "layer_band_gap_eV": 1.01, "layer_gap_is_direct": false, "layer_least_direct_gap_eV": 1.27, "layer_valence_top_at": "a point near k = (0.14, 0.5)", "layer_conduction_bottom_at": "S", "layer_band_gap_hse06_eV": 1.43, "layer_band_gap_with_spin_orbit_eV": 1.01, "layer_ionisation_energy_eV": 6.12, "layer_electron_affinity_eV": 5.11, "layer_magnetic_order": "none", "layer_thickness_between_outermost_nuclei_Å": 3.05, "layer_strain_when_freed_percent": {"least": -0.2, "greatest": -0.1}, "layer_spacing_in_the_crystal_Å": 5.95, "shortest_contact_between_layers_Å": 3.61}, "ground_state": {"method": "r²SCAN+rVV10", "program": "dft", "energy_above_hull_meV_per_atom": 57, "magnetic_order": "none"}, "notes_on_the_results": {"notes": ["By an estimate from runs of rigid layers, the crystal would gain 0.3 meV/Å² by sliding its layers to another stacking.", "Where the edges lie is less sure than the gap, since other valleys may come close.", "In HSE06, by the DFT code, at the same positions and without spin–orbit coupling, the layer's gap is 1.43 eV, indirect by 0.23 eV. The crystal's gap in HSE06 is 1.28 eV.", "In the DFT code's r²SCAN+rVV10, the layer's gap is 1.01 eV with spin–orbit coupling and 1.01 eV without."]}, "run_times": {"this_property": ["r²SCAN+rVV10 single point, 9 runs (6 atoms): from 8 s (16 k-points, cell with vacuum) to 19 s (315 k-points) on 4 vCPUs (AMD EPYC), summing to 2.1 min.", "r²SCAN+rVV10 single point (6 atoms, 315 k-points): 8 s on 16 vCPUs (AMD EPYC).", "r²SCAN+rVV10 relaxation in a fixed cell, 4 runs (6 atoms, 45 k-points, cell with vacuum): from 7 s to 12 s (both of those: 4 steps) on 16 vCPUs (AMD EPYC), summing to 38 s.", "r²SCAN+rVV10 single point with band energies, 4 runs (6 atoms, 24 k-points, cell with vacuum): from 8 s to 10 s (both of those: bands at 82 k-points) on 16 vCPUs (AMD EPYC), summing to 37 s.", "r²SCAN+rVV10 single point with band energies, 4 runs (6 atoms, 24 k-points, cell with vacuum): from 11 s (bands at 15 k-points) to 17 s (bands at 30 k-points) on 4 vCPUs (AMD EPYC), summing to 55 s.", "HSE06 single point with band energies (6 atoms, 50 k-points, bands at 6 k-points): 19 s on 32 vCPUs (AMD EPYC).", "HSE06 single point with band energies (6 atoms, 108 k-points, bands at 8 k-points): 25 s on 16 vCPUs (AMD EPYC).", "r²SCAN+rVV10+SOC single point with band energies (6 atoms, 16 k-points, bands at 15 k-points, cell with vacuum): 15 s on 16 vCPUs (AMD EPYC).", "Together these used 55 vCPU-minutes."]}}